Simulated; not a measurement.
{"formula": "CsTl2In3F12", "space_group": "R-3m", "property": "relaxed structure and formation energy", "method": {"name": "r²SCAN", "program": "our DFT code", "known_error": "On oxides and halides in our tests, it missed measured formation enthalpies by 0.07 eV per atom and volumes by 1% on average. Its competing phases and elements may have used any of our builds. Put on one zero, their energies agreed within 0.13 meV per atom in nine of ten, but about one magnetic run in fifty ended in another state."}, "notes": ["A learned potential took the relaxation's first steps, and DFT finished it. No distortion of lower symmetry was looked for, except any that an order of spins or orbitals brings, so the crystal may be unstable against one.", "The values with spin–orbit coupling rest on a further run, with no atom moved. All the others leave it out. In our tests on six compounds, our DFT code and VASP differed by 0.01 eV per atom on average in the coupling's effect on the formation energy.", "The hull is built from a list of measured and predicted phases of these elements, in the same method. Most of those were relaxed by a learned potential and then loosely by DFT, which in a few left the potential's cell as it was.", "Without spin–orbit coupling, which lowers free atoms of Tl, Pb, Bi and Po, the cohesive energy is too high.", "A label such as F1 counts that element's sites, in the structure's order.", "The formation energy is relative to bcc Cs, hcp Tl, tetragonal In and F₂ molecules.", "Our list of phases has no other structure of this formula, so none was compared.", "Without spin–orbit coupling, the gap in r²SCAN of a halide of Tl or Pb is typically about 10% too narrow."], "structure": {"cell": {"a": 7.973, "c": 19.254}, "sites": [["Cs", "3a", 0, 0, 0], ["Tl", "6c", 0, 0, 0.3585], ["In", "9d", 0.5, 0, 0.5], ["F", "18h", 0.1232, 0.8768, 0.1448], ["F", "18h", 0.1327, 0.8673, 0.7307]], "relaxed_in": "r²SCAN", "before_relaxation": {"source": "a calculated one from the Alexandria database", "space_group": "R-3m", "cell": {"a": 8.126, "c": 19.619}, "sites": [["Cs", "3a", 0, 0, 0], ["Tl", "6c", 0, 0, 0.3559], ["In", "9d", 0.5, 0, 0.5], ["F", "18h", 0.1235, 0.8765, 0.1461], ["F", "18h", 0.1355, 0.8645, 0.7308]]}}, "values": {"formation_energy_eV_per_atom": -2.666, "energy_above_hull_meV_per_atom": 19, "cohesive_energy_eV_per_atom": 3.92, "band_gap_eV": 4.61, "gap_is_direct": false, "least_direct_gap_eV": 4.62, "density_g_per_cm3": 5.24, "volume_Å3_per_atom": 19.63, "magnetic_order": "none", "formation_energy_with_spin_orbit_eV_per_atom": -2.643, "band_gap_with_spin_orbit_eV": 4.57, "least_direct_gap_with_spin_orbit_eV": 4.58, "dimensions_of_bonding": 3, "is_polar": false, "nearest_neighbours_Å": {"In–F": 2.03, "Tl–F": 2.51, "Cs–F": 3.03}, "neighbours": {"Cs": "12 F (6 at 3.03 and 6 at 3.27 Å)", "Tl": "3 F at 2.51 Å [TlF₃ trigonal pyramid]", "In": "6 F (2 at 2.03 and 4 at 2.11 Å) [InF₆ octahedron]", "F1": "2 In at 2.11 Å (142° apart) and 1 Cs at 3.27 Å", "F2": "1 In at 2.03 Å, 1 Tl at 2.51 Å (In–F–Tl 146°) and 1 Cs at 3.03 Å"}, "shortest_distances_of_other_pairs_Å": {"Cs–In": 3.95, "In–In": 3.99}, "lowest_mixture_of_other_formulas": [{"formula": "Cs2In3F11", "space_group": "Cmcm", "share_of_atoms": 0.444, "formation_energy_eV_per_atom": -2.922, "structure_is_by_analogy": true}, {"formula": "TlInF4", "space_group": "C2/c", "share_of_atoms": 0.333, "formation_energy_eV_per_atom": -2.555, "structure_is_by_analogy": true}, {"formula": "Tl2InF5", "space_group": "C2/c", "share_of_atoms": 0.222, "formation_energy_eV_per_atom": -2.404, "structure_is_by_analogy": true}], "energy_above_that_mixture_meV_per_atom": 19}, "notes_on_the_results": {"notes": ["Through its 3 F, Tl shares corners with 3 In. Through its 6 F, In shares corners with 2 Tl and 4 In (In–F–In 142°). That count leaves out Cs.", "No moments survive from a start with parallel spins.", "The band gap is indirect, from a point near k = (0.24, 0.29, 0.17) to the zone-boundary point k = (0, 0, 1.5). The least direct gap lies at the zone-boundary point k = (0, 0, 1.5). Here k is in the reciprocal axes of the conventional cell."]}, "run_times": {"relaxation_and_ground_state": ["The learned potential PET-MAD, first guess at the structure, which DFT may not use (18 atoms): 11 s on 4 vCPUs (AMD EPYC).", "Our DFT code, r²SCAN single point, 2 runs (18 atoms): 9 s (16 k-points) and 13 s (3×3×3 k-mesh, spin-polarised) on 4 vCPUs (Intel Xeon).", "Our DFT code, r²SCAN relaxation (18 atoms, 3×3×3 k-mesh, 7 steps): 27 s on 4 vCPUs (Intel Xeon).", "Our DFT code, r²SCAN relaxation (18 atoms, 5×5×5 k-mesh, 2 steps): 15 s on 16 vCPUs (Intel Xeon).", "Our DFT code, r²SCAN single point with band energies (18 atoms, 3×3×3 k-mesh, bands at 41 k-points): 11 s on 16 vCPUs (Intel Xeon).", "Our DFT code, r²SCAN single point with band energies (18 atoms, 3×3×3 k-mesh, bands at 19 k-points): 14 s on 4 vCPUs (Intel Xeon).", "Our DFT code, r²SCAN+SOC single point with band energies (18 atoms, 16 k-points, bands at 10 k-points): 15 s on 16 vCPUs (Intel Xeon).", "Together these used 16 vCPU-minutes."]}}